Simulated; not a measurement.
{"formula": "Ca(AsF6)2", "space_group": "P-4m2", "property": "refractive index and optical absorption", "method": {"name": "r²SCAN+rVV10 by independent particles, moved to HSE06's gap, without excitons, local fields, phonons or spin–orbit coupling", "program": "dft", "known_error": "In our tests on 54 crystals with direct gaps over 1.2 eV, it missed the refractive index measured below the gap by 3% on average, while Abbe numbers were about a quarter too high, and absorption near the edge was often only half the measured."}, "notes": ["Local fields would lower the index and the absorption most for light polarised perpendicular to its layers. In our tests on four layered semiconductors, that index less the one within the layers was 0.2 to 0.6 too high, so a large birefringence may be half the real one, and a small one many times too small or of the wrong sign.", "The onsets rest on HSE06's gap, which is too narrow in such halides, and leave out excitons, which lower a real edge and so take back part of that error. In our tests on five, that gap lay from 1.5 eV under the measured edge of absorption to 0.3 above it.", "The remaining notes are on the crystal's structure and ground state.", "The gap of a halide in r²SCAN+rVV10 is typically 25 to 35% too narrow, by our tests."], "values": {"refractive_index_at_long_wavelengths": 1.41, "electronic_permittivity": 1.98, "refractive_index_at_589_nm": 1.41, "birefringence_at_long_wavelengths": 0.003, "birefringence_at_589_nm": 0.004, "abbe_number": 100, "onset_of_direct_absorption_at_1_per_μm_eV": 8.75, "onset_above_band_gap_eV": 0.75, "onset_of_direct_absorption_at_10_per_μm_eV": 9.01, "direct_absorption_at_589_nm_per_μm": 0, "efficiency_of_an_ideal_solar_cell_0.5_μm_thick_by_direct_absorption_percent": 0.0}, "structure": {"cell": {"a": 5.281, "c": 7.47}, "sites": [["Ca", "1a", 0, 0, 0], ["As", "2g", 0, 0.5, 0.2522], ["F", "2g", 0, 0.5, 0.0123], ["F", "2g", 0, 0.5, 0.4778], ["F", "8l", 0.2269, 0.2619, 0.2347]], "relaxed_in": "r²SCAN+rVV10", "starting_structure": "a calculated one from the Materials Project"}, "ground_state": {"method": "r²SCAN+rVV10", "program": "dft", "energy_above_hull_meV_per_atom": 42, "magnetic_order": "none"}, "notes_on_the_results": {"notes": ["Every transition is moved up by 1.64 eV, which makes the least direct gap 8.04 eV, as in HSE06. The band gap in HSE06 is 8.00 eV, and without phonons nothing is absorbed between the two.", "The transition across r²SCAN+rVV10's least direct gap, at Γ, is forbidden or nearly so: its Kane energy 2|p|²/m is under 0.01 eV. The first transition at that point whose mean Kane energy is 1 eV or more lies 0.71 eV higher.", "Direct absorption that is under 1 per μm, but can still matter in a thick piece, begins at the least direct gap of 8.04 eV.", "Some polarisation reaches 1 per μm at 8.74 eV, and at 8.84 eV all of them do, a spread of 0.10 eV. By axis, it is first reached at 8.74 eV across c and 8.84 eV along c.", "Up to 15 eV, the mean ε₂, smoothed, has peaks of 1.5 at 9.9 eV, 0.91 at 12.4 eV and 3.3 at 13.6 eV.", "The remaining notes are on the crystal's structure and ground state.", "The crystal lies 42 meV per atom above another structure of this formula, one built by analogy with a form of MnAs₂F₁₂, in space group I-42d."]}, "run_times": {"this_property": ["HSE06 single point (15 atoms, 32 k-points): 11 s on 16 vCPUs (AMD EPYC).", "r²SCAN+rVV10 single point with independent-particle optics, 2 runs (15 atoms, 96 k-points): 17 s (1 k-point for the optics, 37 empty bands) and 2.7 min (54 empty bands) on 4 vCPUs (AMD EPYC).", "Together these used 15 vCPU-minutes."]}}